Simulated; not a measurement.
{"formula": "NaLiBaGeS4", "space_group": "I-4", "property": "band gap", "method": {"name": "HSE06, without phonons or spin–orbit coupling, but for the values that name the coupling", "program": "dft", "known_error": "In our tests on 150 semiconductors to which it gave 1 to 4 eV, HSE06 missed the measured gap by 0.3 eV on average, and was up to about 1 eV too narrow in ionic ones."}, "notes": ["Coordinates of k are in the reciprocal axes of the conventional cell."], "structure": {"cell": {"a": 6.873, "c": 8.029}, "sites": [["Na", "2a", 0, 0, 0], ["Li", "2b", 0, 0, 0.5], ["Ba", "2c", 0, 0.5, 0.25], ["Ge", "2d", 0, 0.5, 0.75], ["S", "8g", 0.1716, 0.2953, 0.5939]], "relaxed_in": "r²SCAN", "starting_structure": "a calculated one from the Open Quantum Materials Database"}, "values": {"band_gap_eV": 3.54, "gap_type": "direct", "valence_top_at": "zone-boundary point k = (0, 0, 1)", "conduction_bottom_at": "zone-boundary point k = (0, 0, 1)", "least_direct_gap_eV": 3.54, "band_gap_with_spin_orbit_eV": 3.54}, "ground_state": {"method": "r²SCAN", "program": "dft", "energy_above_hull_meV_per_atom": 0, "band_gap_eV": 2.85, "magnetic_order": "none"}, "notes_on_the_results": {"notes": ["Spin–orbit coupling doesn't change the gap in r²SCAN on this structure, and so is taken not to change HSE06's."]}, "run_times": {"this_property": ["HSE06 single point (8 atoms, 4×4×4 k-mesh): 6 s on 16 vCPUs (AMD EPYC).", "r²SCAN+SOC single point with band energies (8 atoms, 4×4×4 k-mesh, with a search for the band edges over many further k-points): 16 s on 16 vCPUs (AMD EPYC).", "Together these used 5.9 vCPU-minutes.", "Of these, the runs added for a study of the band edges with spin–orbit coupling (methods run: r²SCAN+SOC) used 4.3 vCPU-minutes.", "A calculation may also rest on runs that weren't added for it."]}}